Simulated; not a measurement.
{"formula": "Nb4Mn2In5", "space_group": "P2/m", "property": "plasma frequency and Fermi velocity", "method": {"name": "r²SCAN", "program": "The DFT code and BoltzTraP2 26.3.1", "known_error": "In our tests on 28 metals, its plasma frequencies missed the measured ones by 13% in the median and were mostly too high, most of all in the magnets Fe and FeSn, at 1.7 and 2.6 times the measured."}, "notes": ["BoltzTraP2 interpolated the bands from 1047 irreducible k-points. The sums over the Fermi surface are at 300 K, without spin–orbit coupling. The plasma frequency is Drude's, unscreened. All electrons are taken to have one mean free path λ, which isn't calculated. Correlations that make electrons heavier are left out.", "These are the figures of the magnetic order that is given, and can change much with that order.", "The remaining notes are on the crystal's structure and ground state.", "r²SCAN can give a metal moments that are too large, or that the real one lacks, and can choose the wrong order."], "structure": {"cell": {"a": 7.356, "b": 3.164, "c": 8.952, "beta": 95.56}, "sites": [["Nb", "2m", 0.2967, 0, 0.5633], ["Nb", "2m", 0.3123, 0, 0.1615], ["Mn", "2n", 0.4247, 0.5, 0.3657], ["In", "1b", 0, 0.5, 0], ["In", "2n", 0.0388, 0.5, 0.3347], ["In", "2n", 0.3454, 0.5, 0.8614]], "relaxed_in": "r²SCAN", "starting_structure": "a calculated one from the Alexandria database"}, "values": {"plasma_frequency_eV": 2.19, "rms_fermi_velocity_1e5_m_per_s": 2.94, "resistivity_times_mean_free_path_1e-16_ohm_m2": 31.7, "lowest_plasma_frequency_eV": 1.16, "highest_plasma_frequency_eV": 2.93, "resistivity_times_mean_free_path_along_best_axis_1e-16_ohm_m2": 18.6, "resistivity_times_mean_free_path_along_worst_axis_1e-16_ohm_m2": 102}, "ground_state": {"method": "r²SCAN", "program": "dft", "energy_above_hull_meV_per_atom": 107, "magnetic_order": "antiferromagnetic"}, "notes_on_the_results": {"notes": ["The plasma frequency is 2.93 eV along b, 2.12 at 4° from c and 1.16 at 4° from the normal to the bc plane, with a root mean square of 2.19. On their own k-mesh, these sums have 0.40 states per eV and atom at the Fermi level.", "The resistivity times λ is 18.6 × 10⁻¹⁶ Ω m² along b, 31.9 at 3° from c and 102 at 3° from the normal to the bc plane, with a harmonic mean of 31.7."]}, "run_times": {"this_property": ["r²SCAN single point with band energies, 9 runs (22 atoms, 234 k-points, spin-polarised): from 60 s (bands at 63 k-points) to 4.5 min (bands at 390 k-points) on 16 vCPUs, summing to 23 min.", "BoltzTraP2, band interpolation and Boltzmann transport, 4 runs (22 atoms, 20 bands): from 4 s (390 irreducible k-points) to 7 s (1,047 irreducible k-points) on 4 vCPUs, summing to 21 s.", "Together these used 6.1 vCPU-hours."]}}